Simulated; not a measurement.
{"formula": "CuCoF5", "space_group": "C2/c", "property": "orbital make-up of the electronic states", "method": {"name": "r²SCAN+U (U = 3 eV on Cu and 2.3 eV on Co), with Löwdin's projections of the states", "program": "our DFT code", "known_error": "In our tests on eleven compounds of Cr to Ni, VASP's U, which acts on other orbitals than our DFT code's, gave the d states 1 to 9 points more of the valence edge, in one made the lowest empty state another band's, and moved the d states' centre up by up to 0.4 eV and the anion's p down by up to 0.6 in the five where those were compared, while another choice of orbitals often changes a share by 10 to 60% of itself."}, "notes": ["Our DFT code projects the states on free atoms' orbitals, made orthogonal by Löwdin's method, and our own script averages over energy, so counts and shares are approximate.", "A shell's centre is the mean energy of the middle 80% of its filled states, over all its element's atoms, and its marks are the means around their 10% and 90% points. Its count includes its share of the bonds, so a formally empty shell has one too.", "What a shell has below the lowest energy that is counted, as in the 2s bands of N, O and F, is left out, so its count can be short.", "Energies are from the valence-band top, and states are counted down to −12 eV. A shell may have gaps between its marks, so its centre is a mean and needn't be a level. Weight in a distant band can pull a mark far out, and the centre too.", "The U lowers the filled states of the shell that it acts on and raises the empty ones, so these figures depend on its size.", "The shares of the highest filled and the lowest empty state are means over any states that are degenerate with them. Those within 0.3 eV can differ, since a flatter band nearby can outweigh that state.", "The rest of the states lies in shells that aren't named, such as most elements' outer s, or in no orbital, as between the atoms. Most metals' empty p shells aren't projected on, so their neighbours' counts and shares take in part of that weight.", "The remaining notes are on the crystal's structure and ground state.", "In our tests on five chlorides and bromides, the gap in r²SCAN with a U was up to 1.5 eV too narrow. We have tested no fluoride, whose gap may be several eV too narrow.", "r²SCAN+U can choose the wrong magnetic order, or give one to a crystal that really has none.", "Where Cu is beyond divalent, the gap and the moments can be false: r²SCAN with a U gave both to LaCuO₃, whose films are paramagnetic metals (Wang et al., arXiv:2504.07369, 2025)."], "caution": "The crystal's structure or ground state is in some doubt; see the notes after the results.", "values": {"filled_shells": {"Cu 3d": {"electrons_per_atom": 9.1, "centre_eV": -2.45, "lower_mark_eV": -4.8, "upper_mark_eV": -0.8}, "Co 3d": {"electrons_per_atom": 6.6, "centre_eV": -4.48, "lower_mark_eV": -6.8, "upper_mark_eV": -0.8}, "F 2p": {"electrons_per_atom": 5.7, "centre_eV": -2.54, "lower_mark_eV": -5.1, "upper_mark_eV": -0.9}}, "shares_within_0.3_eV_of_the_valence_band_top_percent": {"F 2p": 47, "Co 3d": 27, "Cu 3d": 24, "the rest": 2}, "shares_within_0.3_eV_of_the_conduction_band_bottom_percent": {"Co 3d": 87, "F 2p": 12, "the rest": 1}, "shares_of_the_highest_filled_state_percent": {"F 2p": 48, "Co 3d": 25, "Cu 3d": 25, "the rest": 2}, "shares_of_the_lowest_empty_state_percent": {"Co 3d": 87, "F 2p": 12, "the rest": 1}}, "structure": {"cell": {"a": 6.932, "b": 7.353, "c": 7.446, "beta": 113.34}, "sites": [["Cu", "4a", 0, 0, 0], ["Co", "4b", 0, 0.5, 0], ["F", "4e", 0, 0.4455, 0.25], ["F", "8f", 0.0261, 0.2525, 0.9658], ["F", "8f", 0.1962, 0.0324, 0.3829]], "relaxed_in": "r²SCAN+U (U = 3 eV on Cu and 2.3 eV on Co)", "starting_structure": "a guess, made by putting other elements into another crystal's structure, and relaxing or resizing it with learned potentials"}, "ground_state": {"method": "r²SCAN+U", "program": "our DFT code", "energy_above_hull_meV_per_atom": 22, "magnetic_order": "antiferromagnetic"}, "notes_on_the_results": {"notes": ["The remaining notes are on the crystal's structure and ground state.", "The electrons with a U may settle in several states, and this is the lowest that a search found in this cell."]}, "run_times": {"this_property": ["Our DFT code, r²SCAN+U single point with density of states (14 atoms, 100 k-points, 1,152-point k-mesh for the density of states, spin-polarised): 96 s on 16 vCPUs (AMD EPYC)."]}}